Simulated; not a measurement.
{"formula": "C12H10HgSe2", "space_group": "P2_1/c", "property": "effective masses", "method": {"name": "r²SCAN+rVV10 without spin–orbit coupling or phonons, as the bare bands' conductivity masses, averaged over each edge's carriers at 300 K", "program": "The DFT code and BoltzTraP2 26.3.1", "known_error": "We have no test on crystals of molecules, whose masses depend strongly on the functional, and whose real carriers often hop as small polarons."}, "notes": ["A carrier's mass is the harmonic mean over directions.", "The distance to the next band is the least at one k-point, among the states within 0.1 eV of the edge.", "Spin–orbit coupling splits a degenerate valence top, and can make the holes' density-of-states mass lighter.", "Coordinates of k are in the reciprocal axes of the conventional cell.", "The remaining notes are on the crystal's structure and ground state.", "In a crystal of molecules, the gap in r²SCAN+rVV10 was typically 35 to 45% narrower than by G₀W₀ in our tests."], "structure": {"cell": {"a": 14.666, "b": 5.512, "c": 7.261, "beta": 103.18}, "sites": [["Hg", "2a", 0, 0, 0], ["C", "4e", 0.2215, 0.0106, 0.3061], ["C", "4e", 0.2544, 0.6906, 0.7249], ["C", "4e", 0.2823, 0.1997, 0.3786], ["C", "4e", 0.3476, 0.7012, 0.7135], ["C", "4e", 0.376, 0.1851, 0.3699], ["C", "4e", 0.4088, 0.5143, 0.7873], ["H", "4e", 0.2074, 0.6611, 0.1716], ["H", "4e", 0.2572, 0.1442, 0.9431], ["H", "4e", 0.3717, 0.6429, 0.1469], ["H", "4e", 0.4231, 0.1687, 0.9292], ["H", "4e", 0.4819, 0.5247, 0.7812], ["Se", "4e", 0.0945, 0.0199, 0.3356]], "relaxed_in": "r²SCAN+rVV10", "starting_structure": "a measured one from the Crystallography Open Database"}, "values": {"electron_mass_mₑ": 2.5, "electron_masses_by_direction_mₑ": {"along b": 1.3, "along c": 2.7, "normal to the bc plane": 23}, "electron_density_of_states_mass_mₑ": 3.2, "effective_density_of_conduction_states_at_300_K_per_cm3": 1.4e+20, "conduction_bottom_at": "zone-boundary point k = (0.5, 0, 0)", "distance_to_the_next_conduction_band_eV": 0.2, "hole_mass_mₑ": 1.8, "hole_masses_by_direction_mₑ": {"along c": 1.1, "along b": 1.4, "normal to the bc plane": 26}, "hole_density_of_states_mass_mₑ": 4.0, "effective_density_of_valence_states_at_300_K_per_cm3": 2e+20, "valence_top_at": "zone-boundary point k = (0, 0.5, 0.5)", "distance_to_the_next_valence_band_eV": 0.0}, "ground_state": {"method": "r²SCAN+rVV10", "program": "dft", "energy_above_hull_meV_per_atom": 177, "magnetic_order": "none"}, "notes_on_the_results": {"notes": ["Two bands meet at the valence top, to within 5 meV."]}, "run_times": {"this_property": ["r²SCAN+rVV10 single point with band energies, 7 runs (50 atoms, 18 k-points): from 9 s (bands at 1 k-point) to 1.9 min (bands at 320 k-points) on 16 vCPUs, summing to 5.1 min.", "BoltzTraP2, band interpolation and Boltzmann transport (50 atoms, 5 bands, 738 irreducible k-points): 19 s on 4 vCPUs (AMD EPYC).", "Together these used 83 vCPU-minutes."]}}